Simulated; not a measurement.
{"formula": "CaC2", "space_group": "Immm", "property": "infrared spectrum", "method": {"name": "r²SCAN, from the harmonic vibrations at Γ and the Born charges", "program": "dft", "known_error": "In our tests of r²SCAN on 200 measured infrared and Raman lines of 41 crystals, half of the frequencies were within 1.6% and nine in ten within 7%, soft ones worst, but no intensity was compared with a measurement."}, "notes": ["Only a few kinds of bond are examined in naming a mode's motion, so it may also stretch others.", "The lines are at their harmonic, transverse frequencies. Stability away from Γ wasn't calculated. Intensities are areas, averaged over directions and for a mole of the formula as it's written. A relative one has the largest as 100, and is null where symmetry forbids the line. Brackets give the direction of the field that is absorbed. Only the main shares of the kinetic energy are given.", "The remaining notes are on the crystal's structure and ground state.", "The gap in r²SCAN is typically 20 to 30% too narrow, by our tests."], "caution": "Some of these results are doubtful; see the notes after them.", "values": {"infrared_active_lines": 3, "strongest_line_cm-1": 275, "its_intensity_km_per_mol": 375, "total_intensity_km_per_mol": 1051, "highest_polar_longitudinal_frequency_cm-1": 433, "lines": [{"frequency_cm-1": 215, "symmetry": "B1g", "relative_intensity": null, "raman_active": true, "kinetic_energy": "C 100%", "motion": "turns C₂ groups"}, {"frequency_cm-1": 257, "symmetry": "B2u (∥ b)", "relative_intensity": 95, "raman_active": false, "kinetic_energy": "C 63%, Ca 37%", "motion": "shifts C₂ groups"}, {"frequency_cm-1": 260, "symmetry": "B3u (∥ a)", "relative_intensity": 85, "raman_active": false, "kinetic_energy": "C 63%, Ca 37%", "motion": "shifts C₂ groups"}, {"frequency_cm-1": 275, "symmetry": "B1u (∥ c)", "relative_intensity": 100, "raman_active": false, "kinetic_energy": "C 63%, Ca 37%", "motion": "shifts C₂ groups"}, {"frequency_cm-1": 326, "symmetry": "B3g", "relative_intensity": null, "raman_active": true, "kinetic_energy": "C 100%", "motion": "turns C₂ groups"}, {"frequency_cm-1": 1930, "symmetry": "Ag", "relative_intensity": null, "raman_active": true, "kinetic_energy": "C 100%", "motion": "stretches C–C"}]}, "structure": {"cell": {"a": 3.779, "b": 4.87, "c": 5.33}, "sites": [["Ca", "2a", 0, 0, 0], ["C", "4h", 0, 0.1282, 0.5]], "relaxed_in": "r²SCAN", "starting_structure": "a calculated one from the Materials Project"}, "ground_state": {"method": "r²SCAN", "program": "dft", "energy_above_hull_meV_per_atom": 97, "magnetic_order": "none"}, "notes_on_the_results": {"notes": ["By symmetry, the optical modes are Ag + B1g + B3g, seen in Raman spectra alone; and B1u + B2u + B3u, seen in infrared spectra alone.", "The second strongest line, at 257 cm⁻¹, is 95% as strong as the strongest, so a small error could make them change places.", "The Born charges, as means over directions and each element's atoms, are 2.32 for Ca and −1.16 for C.", "The remaining notes are on the crystal's structure and ground state.", "Another structure of this formula, one from the Materials Project in space group C2/c, lies 7 meV per atom below the crystal."]}, "run_times": {"this_property": ["r²SCAN DFPT Γ-point phonons, permittivity and Born charges with their ground state (3 atoms, 7×7×7 k-mesh, further k-points of its own for the field's response): 21 s on 4 vCPUs (Intel Xeon)."]}}